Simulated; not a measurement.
{"formula": "RbPSe6", "space_group": "Pca2_1", "property": "relaxed structure and ground state", "method": {"name": "rev-vdW-DF2", "program": "VASP 6.6.1", "in_general": "The crystal is relaxed with density functional theory in VASP, a plane-wave PAW code, using rev-vdW-DF2, a nonlocal van der Waals functional, with spin. DFT starts from a learned potential's guess (PET-MAD or PET-OMat) where that lies near the starting structure, and from the starting structure too where the guess goes far. A few collinear magnetic orders are tried wherever a moment survives, and the relaxation keeps the starting symmetry unless such an order lowers it. All this is at 0 K, for perfectly ordered crystals, without zero-point energy, spin–orbit coupling or a Hubbard U. VASP gives the energies, forces and stresses, and our own optimiser moves the atoms and the cell, with the stress corrected for the finite cutoff."}, "structure": {"cell": {"a": 11.889, "b": 6.796, "c": 11.257}, "sites": [["Rb", "4a", 0.1305, 0.1828, 0], ["P", "4a", 0.1704, 0.7705, 0.3082], ["Se", "4a", 0.0892, 0.6696, 0.1292], ["Se", "4a", 0.101, 0.2663, 0.6878], ["Se", "4a", 0.127, 0.0818, 0.3389], ["Se", "4a", 0.1282, 0.9358, 0.6046], ["Se", "4a", 0.1371, 0.56, 0.4526], ["Se", "4a", 0.1396, 0.7402, 0.7845]], "relaxed_in": "rev-vdW-DF2", "starting_structure": "a measured one from the Crystallography Open Database", "before_relaxation": {"space_group": "Pca2_1", "cell": {"a": 11.776, "b": 6.858, "c": 11.46}, "sites": [["Rb", "4a", 0.1322, 0.19, 0], ["P", "4a", 0.166, 0.7753, 0.3067], ["Se", "4a", 0.0851, 0.679, 0.1334], ["Se", "4a", 0.103, 0.256, 0.6888], ["Se", "4a", 0.126, 0.0779, 0.3351], ["Se", "4a", 0.1291, 0.9362, 0.6114], ["Se", "4a", 0.1344, 0.5654, 0.4426], ["Se", "4a", 0.1461, 0.7378, 0.7781]]}}, "values": {"volume_Å3_per_atom": 28.42, "density_g_per_cm3": 4.31, "formation_energy_eV_per_atom": -0.332, "band_gap_eV": 1.6, "least_direct_gap_eV": 1.65, "magnetic_order": "none"}, "measured": ["Measured at an unlisted temperature: a = 11.776 Å, b = 6.858 Å and c = 11.460 Å (Chung et al., Inorganic Chemistry, 2004; COD 4310931). The relaxed volume is 1.7% smaller. In the measured cell, the relaxed fractional coordinates put every atom within 0.12 Å of its measured place. One Se atom's nearest Se in the measured crystal lies at 2.35 Å, and in the relaxed one those two lie 2.43 Å apart. Either the calculation or the measurement may be at fault, since published coordinates are often much less sure than the cell."], "notes_on_the_results": {"notes": ["Relaxed RbPSe₆: space group Pca2_1, 32 atoms in the primitive cell, 28.42 Å³ per atom, 4.31 g/cm³", "Neighbours: Rb has 12 Se at 3.39 to 3.99 Å [3 more Se at 4.50 to 4.62 Å]. P has 4 Se at 2.20 to 2.34 Å. Se1 has 1 P at 2.34 Å, 1 Se at 2.40 Å (P–Se–Se 96°) and 2 Rb at 3.65 and 3.81 Å. Se2 and Se4 have 2 Se at 2.40 to 2.46 Å (101° apart) and 2 Rb at 3.39 to 3.87 Å. Se3 has 1 P at 2.21 Å and 3 Rb (1 at 3.47, 1 at 3.88 and 1 at 3.99 Å). Se5 has 1 P at 2.20 Å and 2 Rb at 3.67 and 3.81 Å. Se6 has 1 P at 2.28 Å, 1 Se at 2.43 Å (P–Se–Se 96°) and 1 Rb at 3.87 Å. The shortest Rb–P distance is 4.19 Å.", "Formation energy: −0.332 eV per atom, from bcc Rb (space group Im-3m), black P (space group Cmce; measured enthalpies usually start from red P or else from white P, which lies higher) and trigonal Se (space group P3_121).", "Magnetism: no moments survive from a start with parallel spins.", "Band gap (rev-vdW-DF2): 1.60 eV, indirect, from a point near k = (0.5, 0.08, 0.47) to a point near k = (0.29, 0.2, 0). The least direct gap is 1.65 eV, at a point near k = (0.34, 0.13, 0.05). Here k is in the reciprocal axes of the conventional cell."]}, "run_times": {"this_calculation": ["The learned potential PET-MAD, first guess at the structure, which DFT may not use (32 atoms): 13 s on 4 vCPUs (AMD EPYC).", "VASP, rev-vdW-DF2 single point, 2 runs (32 atoms): 2.3 min (8 k-points, spin-polarised, light settings) and 2.6 min (24 k-points) on 32 vCPUs (AMD EPYC).", "The learned potential PET-OMat, finite-difference Hessian to precondition DFT's relaxation (32 atoms): 12 s on 4 vCPUs (AMD EPYC).", "VASP, rev-vdW-DF2 relaxation (32 atoms, 8 k-points, 7 steps): 13 min on 32 vCPUs (AMD EPYC).", "VASP, rev-vdW-DF2 single point with band energies (32 atoms, 12 k-points, bands at 169 k-points): 17 min on 32 vCPUs (AMD EPYC).", "Together these used 19 vCPU-hours."]}}